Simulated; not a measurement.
{"material": "Ca₂N on GaN(10-10)", "family": "contacts to nitride semiconductors", "design": {"semiconductor": "GaN", "face": "(10-10)", "contact": "Ca2N"}, "name": "Ca₂N on GaN(10-10)", "semiconductor": "GaN", "semiconductor_face": "(10-10)", "contact": "Ca2N", "contact_structure": "relaxed from COD 2200084", "contact_space_group": "R-3m", "spin": "none, so any magnetic order is left out", "terminating_element": null, "segregated_element": null, "method": "Periodic cells of alternating semiconductor and contact, each with two interfaces and its own orientation of the contact, which takes the strain. The learned potential PET-MAD chose each cell's endings and arrangement. Our DFT code then relaxed all but the semiconductor's middle in r²SCAN (PAW, 480 eV). A barrier joins r²SCAN's Fermi level to the bulk's HSE06 band edges through the electrostatic potential in that middle, with spin–orbit coupling in the valence edge. It and the interface energy are means of the cell's two interfaces. The interface energy is against the bulk semiconductor and the strained contact, whose strain energy is the learned potential's, at the chemical potentials given, which are in the middle of any range that is left free, and against the pure element for any added atoms. That with no reservoir has each cell at the potentials that favour it least, of those that the two crystals allow. A relaxation has settled once its forces are under 0.12 eV/Å and the next step promises under 0.03 eV, or once they are under 0.35 eV/Å and two steps have gained under 0.03 eV.", "check_against_measurements": {"summary": "This method failed its comparison with measurements on such contacts. Against published electron barriers of 13 contacts on GaN and AlN, it was 1.16 eV off (root mean square), though studies of n-type and p-type layers differ by more than that among themselves. Within one study, the difference between two contacts was 1.00 eV off, which is worse than the 0.42 eV of predicting none. AlGaN₂, BN, most compounds and interface energies are unchecked. That comparison came before the search was made to favour stoichiometric faces, and a rerun of most of its cases was still worse than predicting none. The calculated gaps of GaN and AlN are 3.15 and 5.61 eV, against a measured 3.43 (Liu et al., MRS Proceedings) and 6.02 (Physical Review B 82, 075208, 2010). So these values are this method's, and aren't known to be a real contact's.", "properties": {}}, "notes": ["with one cell, the barrier is that of the arrangement found, and another search could give a different one", "every interface is clean and at 0 K; the search lets the outer 3 to 4 Å of each crystal mix, which for a reactive metal can take up most or all of the contact, as that may be only 11 Å thick", "the search is short and can miss the lowest arrangement, and the barriers have no image lowering or band bending", "the k-mesh is shifted to leave out the zone's centre, so states at a band's very edge aren't sampled; a negative barrier means that the Fermi level lies in the band, and its size is rough", "VASP supplied the band edges' small steps from the k-mesh to the true extrema, and the spin–orbit shift"], "electron_barrier_eV": 1.16, "hole_barrier_eV": 1.99, "hse06_band_gap_eV": 3.15, "interface_energy_J_per_m2": 0.42, "interface_energy_with_no_reservoir_J_per_m2": 0.58, "values_are": "means over the cells", "cells_without_a_result": 0, "barrier_standard_error_eV": 0.27, "barrier_standard_error_is": "from the 0.27 eV by which such a contact's cells usually scatter", "chemical_potentials_against_the_elements_eV": {"Ga": -0.65, "N": -0.65, "Ca": -1.02}, "cells": [{"contact_face": "(0001)", "contact_strains_percent": [2.5, -3.5], "area_angstrom2": 33.1, "formula": "Ca16Ga34N41", "electron_barrier_eV": 1.16, "hole_barrier_eV": 1.99, "interface_energy_J_per_m2": 0.42, "k_mesh": [6, 6, 1], "largest_force_eV_per_angstrom": 0.111, "relaxation_settled": true, "thickest_mixed_layer_angstrom": 0.6, "contact_atoms": 25, "contact_atoms_over_3.6_angstrom_from_the_semiconductors": 9, "structure_from_the_learned_potential": {"lattice_angstrom": [[3.188, 5.194, 0.0], [-3.188, 5.194, 0.0], [2.45, -0.927, 39.529]], "species": ["Ca", "Ca", "Ca", "N", "N", "Ga", "N", "Ca", "Ca", "Ga", "N", "Ga", "N", "N", "N", "Ga", "Ga", "Ga", "Ga", "N", "N", "N", "N", "Ga", "Ga", "Ga", "N", "Ga", "N", "Ga", "N", "Ga", "N", "Ga", "N", "Ga", "N", "Ga", "N", "Ga", "N", "Ga", "N", "Ga", "N", "Ga", "N", "Ga", "N", "Ga", "N", "Ga", "N", "Ga", "N", "Ga", "N", "Ga", "Ga", "N", "N", "N", "N", "Ga", "Ga", "Ga", "Ga", "N", "N", "N", "Ga", "N", "Ga", "Ca", "Ca", "N", "Ga", "N", "N", "Ca", "Ca", "Ca", "Ca", "Ca", "Ca", "N", "N", "N", "Ca", "Ca", "Ca"], "cartesian_positions_angstrom": [[-1.218, 5.436, -14.992], [-1.078, 1.912, -14.408], [2.143, 3.751, -14.419], [-2.054, 7.079, -13.574], [-2.063, 3.81, -13.568], [-2.571, 5.465, -12.447], [1.72, 5.514, -12.333], [-0.018, 3.472, -11.948], [0.014, 7.329, -11.846], [1.669, 5.162, -10.241], [1.608, 3.195, -10.153], [-1.662, 5.158, -10.138], [-1.588, 3.179, -10.109], [0.015, 5.833, -9.318], [-0.029, 0.613, -9.174], [0.01, 2.571, -9.165], [0.001, 7.819, -9.119], [0.008, 5.19, -7.41], [-0.012, 10.38, -7.337], [0.006, 3.234, -7.346], [-0.001, 8.425, -7.309], [-1.586, 5.827, -6.463], [1.58, 5.835, -6.447], [1.604, 7.791, -6.42], [-1.6, 7.783, -6.417], [1.59, 5.195, -4.597], [1.593, 3.238, -4.594], [-1.59, 5.196, -4.602], [-1.593, 3.24, -4.595], [0.0, 2.599, -3.682], [0.0, 0.642, -3.682], [0.0, 7.792, -3.682], [0.0, 5.836, -3.682], [0.0, 0.002, -1.841], [0.0, 8.433, -1.841], [0.0, 5.196, -1.841], [0.0, 3.239, -1.841], [1.594, 2.599, -0.92], [-1.594, 5.836, -0.92], [-1.594, 2.599, -0.92], [1.594, 5.836, -0.92], [-1.594, 5.196, 0.92], [-1.594, 3.239, 0.92], [1.594, 5.196, 0.92], [1.594, 3.239, 0.92], [0.0, 7.792, 1.841], [0.0, 5.836, 1.841], [0.0, 2.599, 1.841], [0.0, 0.642, 1.841], [0.0, 5.196, 3.682], [0.0, 3.239, 3.682], [0.0, 0.002, 3.682], [0.0, 8.433, 3.682], [-1.598, 2.601, 4.602], [1.592, 5.839, 4.596], [1.599, 2.601, 4.597], [-1.594, 5.837, 4.595], [-1.588, 5.193, 6.418], [1.584, 5.2, 6.421], [1.608, 3.245, 6.447], [-1.602, 3.237, 6.464], [0.001, 0.643, 7.309], [-0.007, 5.841, 7.346], [0.013, 2.598, 7.338], [-0.008, 7.798, 7.411], [-0.001, 10.429, 9.12], [-0.01, 5.182, 9.165], [0.029, 3.224, 9.173], [-0.016, 8.443, 9.318], [1.587, 5.789, 10.111], [-1.526, 2.575, 10.138], [-1.608, 5.804, 10.155], [1.52, 2.578, 10.244], [-0.004, 9.934, 11.846], [0.028, 6.079, 11.947], [1.469, 2.934, 12.335], [-0.616, 2.879, 12.451], [2.061, 6.413, 13.57], [-1.138, 4.491, 13.576], [-2.144, 6.356, 14.422], [1.077, 4.511, 14.398], [1.216, 8.04, 14.991], [-0.921, 8.004, 18.497], [2.29, 6.261, 18.529], [-0.904, 4.538, 18.531], [1.215, 4.534, 19.761], [1.216, 7.998, 19.779], [-1.974, 6.265, 19.772], [0.146, 6.274, 21.007], [0.166, 9.725, 21.04], [0.148, 2.802, 21.009]]}, "structure_relaxed_in_r2scan": {"lattice_angstrom": [[3.188, 5.194, 0.0], [-3.188, 5.194, 0.0], [2.445, -0.862, 39.37]], "species": ["Ca", "Ca", "Ca", "N", "N", "Ga", "N", "Ca", "Ca", "Ga", "N", "Ga", "N", "N", "N", "Ga", "Ga", "Ga", "Ga", "N", "N", "N", "N", "Ga", "Ga", "Ga", "N", "Ga", "N", "Ga", "N", "Ga", "N", "Ga", "N", "Ga", "N", "Ga", "N", "Ga", "N", "Ga", "N", "Ga", "N", "Ga", "N", "Ga", "N", "Ga", "N", "Ga", "N", "Ga", "N", "Ga", "N", "Ga", "Ga", "N", "N", "N", "N", "Ga", "Ga", "Ga", "Ga", "N", "N", "N", "Ga", "N", "Ga", "Ca", "Ca", "N", "Ga", "N", "N", "Ca", "Ca", "Ca", "Ca", "Ca", "Ca", "N", "N", "N", "Ca", "Ca", "Ca"], "cartesian_positions_angstrom": [[-1.258, 5.434, -14.999], [-1.08, 1.926, -14.414], [2.148, 3.721, -14.443], [-2.05, 7.082, -13.542], [-2.063, 3.806, -13.535], [-2.589, 5.466, -12.441], [1.738, 5.533, -12.3], [-0.017, 3.49, -11.949], [0.014, 7.324, -11.848], [1.674, 5.168, -10.222], [1.608, 3.206, -10.141], [-1.663, 5.165, -10.121], [-1.588, 3.191, -10.105], [0.016, 5.852, -9.311], [-0.023, 0.632, -9.162], [0.01, 2.584, -9.161], [0.005, 7.834, -9.116], [0.009, 5.202, -7.414], [-0.013, 10.389, -7.338], [0.006, 3.251, -7.335], [-0.002, 8.438, -7.299], [-1.584, 5.836, -6.461], [1.58, 5.843, -6.442], [1.604, 7.798, -6.421], [-1.601, 7.792, -6.418], [1.589, 5.196, -4.601], [1.593, 3.241, -4.587], [-1.589, 5.198, -4.608], [-1.592, 3.244, -4.589], [0.0, 2.599, -3.682], [0.0, 0.642, -3.682], [0.0, 7.792, -3.682], [0.0, 5.836, -3.682], [0.0, 0.002, -1.841], [0.0, 8.433, -1.841], [0.0, 5.196, -1.841], [0.0, 3.239, -1.841], [1.594, 2.599, -0.92], [-1.594, 5.836, -0.92], [-1.594, 2.599, -0.92], [1.594, 5.836, -0.92], [-1.594, 5.196, 0.92], [-1.594, 3.239, 0.92], [1.594, 5.196, 0.92], [1.594, 3.239, 0.92], [0.0, 7.792, 1.841], [0.0, 5.836, 1.841], [0.0, 2.599, 1.841], [0.0, 0.642, 1.841], [0.0, 5.196, 3.682], [0.0, 3.239, 3.682], [0.0, 0.002, 3.682], [0.0, 8.433, 3.682], [-1.599, 2.601, 4.609], [1.592, 5.841, 4.589], [1.6, 2.599, 4.602], [-1.593, 5.838, 4.588], [-1.589, 5.194, 6.419], [1.584, 5.2, 6.422], [1.608, 3.245, 6.444], [-1.605, 3.238, 6.463], [0.001, 0.645, 7.302], [-0.007, 5.846, 7.338], [0.012, 2.596, 7.34], [-0.01, 7.797, 7.415], [-0.006, 10.428, 9.119], [-0.011, 5.178, 9.164], [0.022, 3.225, 9.166], [-0.018, 8.445, 9.314], [1.587, 5.785, 10.108], [-1.527, 2.564, 10.124], [-1.61, 5.799, 10.145], [1.512, 2.567, 10.226], [-0.012, 9.916, 11.852], [0.019, 6.082, 11.953], [1.447, 2.934, 12.304], [-0.602, 2.864, 12.446], [2.061, 6.397, 13.54], [-1.141, 4.478, 13.549], [-2.151, 6.31, 14.451], [1.078, 4.515, 14.416], [1.257, 8.022, 15.008], [-0.919, 8.006, 18.428], [2.3, 6.254, 18.457], [-0.89, 4.544, 18.455], [1.227, 4.536, 19.708], [1.227, 7.999, 19.686], [-1.961, 6.267, 19.697], [0.156, 6.281, 20.936], [0.187, 9.725, 20.967], [0.156, 2.797, 20.939]]}}], "notes_on_the_results": {"notes": ["the search could add or remove atoms at the chemical potentials given, as if from a reservoir, and the interface energy includes what that gained; had the two crystals been their only source, with pure elements left over, the same cells would give 0.58 J/m², or less if those elements reacted in turn"]}, "run_times": ["structure search with the learned potential PET-MAD (91 atoms): 441 s on 16 vCPUs (AMD EPYC).", "r²SCAN relaxation in our DFT code (91 atoms): 255 s on 16 vCPUs (Intel Xeon).", "r²SCAN single point in our DFT code (91 atoms): 707 s on 16 vCPUs (Intel Xeon)."]}